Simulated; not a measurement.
{"formula": "ErVO4", "space_group": "I4_1/a", "property": "orbital make-up of the electronic states", "method": {"name": "r²SCAN, with Löwdin's projections of the states", "program": "our DFT code", "known_error": "In our tests on 61 crystals, our DFT code and VASP agreed within 0.05 eV on a centre and 1 point on a share nine times in ten, but another choice of orbitals often changes a share by 10 to 60% of itself, and typically moves a centre by 0.1 eV, or by 0.3 for an early metal's d and 0.7 for a metal's p."}, "notes": ["Our DFT code projects the states on free atoms' orbitals, made orthogonal by Löwdin's method, and our own script averages over energy, so counts and shares are approximate.", "A shell's centre is the mean energy of the middle 80% of its filled states, over all its element's atoms, and its marks are the means around their 10% and 90% points. Its count includes its share of the bonds, so a formally empty shell has one too.", "What a shell has below the lowest energy that is counted, as in the 2s bands of N, O and F, is left out, so its count can be short.", "Energies are from the valence-band top, and states are counted down to −12 eV. A shell may have gaps between its marks, so its centre is a mean and needn't be a level. Weight in a distant band can pull a mark far out, and the centre too.", "The shares of the highest filled and the lowest empty state are means over any states that are degenerate with them. Those within 0.3 eV can differ, since a flatter band nearby can outweigh that state.", "The rest of the states lies in shells that aren't named, such as most elements' outer s, or in no orbital, as between the atoms. Most metals' empty p shells aren't projected on, so their neighbours' counts and shares take in part of that weight.", "The d shell of Er is wide enough to take in part of the neighbours' states, so its weight in the filled states can be too high.", "The remaining notes are on the crystal's structure and ground state.", "The measured crystal that matches it was made under high pressure, and may be only metastable at normal pressure.", "A real form can lie above another if it is made at high pressure or temperature. DFT can also misrank two forms, as r²SCAN puts rutile above anatase, and hcp Co above bcc.", "Er is calculated as trivalent, with its 4f electrons held in the core, so their moment and levels are left out. Its PAW file is pslibrary's, regenerated with an added f projector that was set by agreement with VASP.", "The gap in r²SCAN is usually too narrow, but the 4f levels that are left out, above all Pr's and Tb's, can really lie inside a wide gap, and make the real one narrower still."], "values": {"filled_shells": {"Er 5d": {"electrons_per_atom": 1.1, "centre_eV": -3.13, "lower_mark_eV": -4.3, "upper_mark_eV": -1.1}, "V 3d": {"electrons_per_atom": 2.9, "centre_eV": -3.38, "lower_mark_eV": -4.4, "upper_mark_eV": -1.9}, "O 2p": {"electrons_per_atom": 4.8, "centre_eV": -2.3, "lower_mark_eV": -4.1, "upper_mark_eV": -0.5}}, "shares_within_0.3_eV_of_the_valence_band_top_percent": {"O 2p": 96, "V 3d": 1, "Er 5d": 1, "the rest": 1}, "shares_within_0.3_eV_of_the_conduction_band_bottom_percent": {"V 3d": 72, "O 2p": 18, "Er 5d": 6, "the rest": 3}, "shares_of_the_highest_filled_state_percent": {"O 2p": 98, "the rest": 1}, "shares_of_the_lowest_empty_state_percent": {"V 3d": 77, "O 2p": 13, "Er 5d": 4, "the rest": 6}}, "structure": {"origin_choice": 2, "cell": {"a": 4.989, "c": 11.062}, "sites": [["Er", "4a", 0, 0.25, 0.125], ["V", "4b", 0, 0.25, 0.625], ["O", "16f", 0.1478, 0.0052, 0.294]], "relaxed_in": "r²SCAN", "starting_structure": "a measured one from the Crystallography Open Database"}, "ground_state": {"method": "r²SCAN", "program": "our DFT code", "energy_above_hull_meV_per_atom": 22, "magnetic_order_without_4f_moments": "none"}, "notes_on_the_results": {"notes": ["The remaining notes are on the crystal's structure and ground state.", "The crystal lies 22 meV per atom above another structure of this formula, a measured one (COD 1527109) in space group I4_1/amd."]}, "run_times": {"this_property": ["Our DFT code, r²SCAN single point with density of states (12 atoms, 6×6×6 k-mesh, 12×12×12 k-mesh for the density of states): 15 s on 16 vCPUs (AMD EPYC)."]}}